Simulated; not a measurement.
{"series": "Ions by the loss of H from GeH₃₋ₙMeₙ, in the gas", "what_changes": "the number of H ligands that Me replaces, n", "about": "These values are gathered from the members' own records, and the series may have further members that aren't given here. A pair of members is compared in the methods that have both. The methods disagree on it if two put it in opposite orders, each by more than any stated margin, and it's otherwise too close to tell if one is within that margin. Signs are counted likewise. A percentage is null where the mean size is within the margin. Agreement between methods doesn't show that they're right.", "quantities": [{"quantity": "the threshold at 0 K of dissociative attachment, with the electron on what is lost, in eV", "methods_and_checks": ["A threshold is the least energy that an electron has to bring for the parts at rest, with no barrier or resonance calculated, and a negative one means that the step gives out energy. Single points in PySCF, in a triple-zeta basis with diffuse functions (quadruple zeta for CCSD(T)), on ωB97X-D3(BJ) structures, with a shared spin–orbit shift and, unless the value is vertical, zero-point energy. A member may never have been made. Each ion has the lowest form that any start reached. Other isomers weren't searched for, and may lie lower. Thresholds of attachment aren't checked against measurements."], "members": [{"member": "e⁻ + GeH3 → GeH2 + H⁻", "ωB97M-V": 1.6, "PBE0-D3(BJ)": 1.87, "r²SCAN-D4": 1.93, "B2GP-PLYP-D3(BJ)": 1.9, "CCSD(T)": 1.72}, {"member": "e⁻ + GeH2Me → GeHMe + H⁻", "ωB97M-V": 1.54, "PBE0-D3(BJ)": 1.8, "r²SCAN-D4": 1.85, "B2GP-PLYP-D3(BJ)": 1.83, "CCSD(T)": 1.66}, {"member": "e⁻ + GeHMe2 → GeMe2 + H⁻", "note": "GeMe2 keeps 1 imaginary mode, of up to 65i cm⁻¹, which pushing the atoms that way didn't remove.", "ωB97M-V": 1.46, "PBE0-D3(BJ)": 1.72, "r²SCAN-D4": 1.75, "B2GP-PLYP-D3(BJ)": 1.75, "CCSD(T)": 1.57}], "agreement": {"margin": 0.05, "all methods": {"on_each_member's_sign": {"agree": 3, "disagree": 0}, "on_each_pair's_order": {"agree": 3, "disagree": 0}}, "PBE0-D3(BJ) against ωB97M-V": {"on_each_member's_sign": {"agree": 3, "disagree": 0}, "on_each_pair's_order": {"agree": 3, "disagree": 0}, "mean_difference": 0.263, "mean_absolute_difference_as_percent_of_the_mean_size": 17.2, "mean_absolute_difference_in_changes_between_members_as_percent_of_their_mean_size": 7.1}, "r²SCAN-D4 against ωB97M-V": {"on_each_member's_sign": {"agree": 3, "disagree": 0}, "on_each_pair's_order": {"agree": 3, "disagree": 0}, "mean_difference": 0.31, "mean_absolute_difference_as_percent_of_the_mean_size": 20.2, "mean_absolute_difference_in_changes_between_members_as_percent_of_their_mean_size": 28.6}, "B2GP-PLYP-D3(BJ) against ωB97M-V": {"on_each_member's_sign": {"agree": 3, "disagree": 0}, "on_each_pair's_order": {"agree": 3, "disagree": 0}, "mean_difference": 0.293, "mean_absolute_difference_as_percent_of_the_mean_size": 19.1, "mean_absolute_difference_in_changes_between_members_as_percent_of_their_mean_size": 7.1}, "CCSD(T) against ωB97M-V": {"on_each_member's_sign": {"agree": 3, "disagree": 0}, "on_each_pair's_order": {"agree": 3, "disagree": 0}, "mean_difference": 0.117, "mean_absolute_difference_as_percent_of_the_mean_size": 7.6, "mean_absolute_difference_in_changes_between_members_as_percent_of_their_mean_size": 7.1}}}, {"quantity": "the threshold at 0 K of dissociative ionisation, in eV", "methods_and_checks": ["A threshold is the least energy that an electron has to bring for the parts at rest, with no barrier or resonance calculated, and a negative one means that the step gives out energy. Single points in PySCF, in a triple-zeta basis with diffuse functions (quadruple zeta for CCSD(T)), on ωB97X-D3(BJ) structures, with a shared spin–orbit shift and, unless the value is vertical, zero-point energy. A member may never have been made. Each ion has the lowest form that any start reached. Other isomers weren't searched for, and may lie lower. The check that follows covers only the members that are marked as within it. On 16 measured thresholds of dissociative ionisation (of halomethanes, three hydrides and three carbonyls), ωB97M-V is off by a mean of 0.25 eV (2.1%), which passes the limit of 3% that was set beforehand, as do its trends."], "members": [{"member": "e⁻ + GeH3 → GeH2⁺ (as loosely held pieces) + H + 2 e⁻", "note": "GeH2⁺ has 2 stretched or broken Ge–H bonds (2.19 Å) and 1 new H–H contact at a bonding distance (0.77 Å). Without the long bonds, its pieces are Ge (Hirshfeld charge +0.82) and H2 (Hirshfeld charge +0.18). So this value isn't comparable with an intact ion's.", "ωB97M-V": 11.1, "PBE0-D3(BJ)": 11.25, "r²SCAN-D4": 11.51, "B2GP-PLYP-D3(BJ)": 11.15, "CCSD(T)": 11.33}, {"member": "e⁻ + GeH2Me → GeHMe⁺ (rearranged) + H + 2 e⁻", "note": "GeHMe⁺ has 1 stretched or broken Ge–H bond (2.23 Å) and 1 new C–H contact at a bonding distance (1.11 Å). So this value isn't comparable with an intact ion's.", "ωB97M-V": 10.44, "PBE0-D3(BJ)": 10.56, "r²SCAN-D4": 10.8, "B2GP-PLYP-D3(BJ)": 10.52, "CCSD(T)": 10.7}, {"member": "e⁻ + GeHMe2 → GeMe2⁺ + H + 2 e⁻", "ωB97M-V": 10.06, "PBE0-D3(BJ)": 10.04, "r²SCAN-D4": 10.15, "B2GP-PLYP-D3(BJ)": 10.06, "CCSD(T)": 10.25}], "agreement": {"margin": 0.05, "all methods": {"on_each_member's_sign": {"agree": 3, "disagree": 0}, "on_each_pair's_order": {"agree": 3, "disagree": 0}}, "PBE0-D3(BJ) against ωB97M-V": {"on_each_member's_sign": {"agree": 3, "disagree": 0}, "on_each_pair's_order": {"agree": 3, "disagree": 0}, "mean_difference": 0.0833, "mean_absolute_difference_as_percent_of_the_mean_size": 0.9, "mean_absolute_difference_in_changes_between_members_as_percent_of_their_mean_size": 16.3}, "r²SCAN-D4 against ωB97M-V": {"on_each_member's_sign": {"agree": 3, "disagree": 0}, "on_each_pair's_order": {"agree": 3, "disagree": 0}, "mean_difference": 0.287, "mean_absolute_difference_as_percent_of_the_mean_size": 2.7, "mean_absolute_difference_in_changes_between_members_as_percent_of_their_mean_size": 30.8}, "B2GP-PLYP-D3(BJ) against ωB97M-V": {"on_each_member's_sign": {"agree": 3, "disagree": 0}, "on_each_pair's_order": {"agree": 3, "disagree": 0}, "mean_difference": 0.0433, "mean_absolute_difference_as_percent_of_the_mean_size": 0.4, "mean_absolute_difference_in_changes_between_members_as_percent_of_their_mean_size": 7.7}, "CCSD(T) against ωB97M-V": {"on_each_member's_sign": {"agree": 3, "disagree": 0}, "on_each_pair's_order": {"agree": 3, "disagree": 0}, "mean_difference": 0.227, "mean_absolute_difference_as_percent_of_the_mean_size": 2.2, "mean_absolute_difference_in_changes_between_members_as_percent_of_their_mean_size": 6.7}}}, {"quantity": "the threshold at 0 K of dissociative attachment, with the electron on what remains, in eV", "methods_and_checks": ["A threshold is the least energy that an electron has to bring for the parts at rest, with no barrier or resonance calculated, and a negative one means that the step gives out energy. Single points in PySCF, in a triple-zeta basis with diffuse functions (quadruple zeta for CCSD(T)), on ωB97X-D3(BJ) structures, with a shared spin–orbit shift and, unless the value is vertical, zero-point energy. A member may never have been made. Each ion has the lowest form that any start reached. Other isomers weren't searched for, and may lie lower. Thresholds of attachment aren't checked against measurements."], "members": [{"member": "e⁻ + GeH3 → GeH2⁻ + H", "ωB97M-V": 1.35, "PBE0-D3(BJ)": 1.29, "r²SCAN-D4": 1.31, "B2GP-PLYP-D3(BJ)": 1.38, "CCSD(T)": 1.38}, {"member": "e⁻ + GeH2Me → GeHMe⁻ + H", "ωB97M-V": 1.6, "PBE0-D3(BJ)": 1.56, "r²SCAN-D4": 1.57, "B2GP-PLYP-D3(BJ)": 1.61, "CCSD(T)": 1.61}, {"member": "e⁻ + GeHMe2 → GeMe2⁻ + H", "ωB97M-V": 1.76, "PBE0-D3(BJ)": 1.73, "r²SCAN-D4": 1.74, "B2GP-PLYP-D3(BJ)": 1.76, "CCSD(T)": 1.76}], "agreement": {"margin": 0.05, "all methods": {"on_each_member's_sign": {"agree": 3, "disagree": 0}, "on_each_pair's_order": {"agree": 3, "disagree": 0}}, "PBE0-D3(BJ) against ωB97M-V": {"on_each_member's_sign": {"agree": 3, "disagree": 0}, "on_each_pair's_order": {"agree": 3, "disagree": 0}, "mean_difference": -0.0433, "mean_absolute_difference_as_percent_of_the_mean_size": 2.8, "mean_absolute_difference_in_changes_between_members_as_percent_of_their_mean_size": 7.3}, "r²SCAN-D4 against ωB97M-V": {"on_each_member's_sign": {"agree": 3, "disagree": 0}, "on_each_pair's_order": {"agree": 3, "disagree": 0}, "mean_difference": -0.03, "mean_absolute_difference_as_percent_of_the_mean_size": 1.9, "mean_absolute_difference_in_changes_between_members_as_percent_of_their_mean_size": 4.9}, "B2GP-PLYP-D3(BJ) against ωB97M-V": {"on_each_member's_sign": {"agree": 3, "disagree": 0}, "on_each_pair's_order": {"agree": 3, "disagree": 0}, "mean_difference": 0.0133, "mean_absolute_difference_as_percent_of_the_mean_size": 0.8, "mean_absolute_difference_in_changes_between_members_as_percent_of_their_mean_size": 7.3}, "CCSD(T) against ωB97M-V": {"on_each_member's_sign": {"agree": 3, "disagree": 0}, "on_each_pair's_order": {"agree": 3, "disagree": 0}, "mean_difference": 0.0133, "mean_absolute_difference_as_percent_of_the_mean_size": 0.8, "mean_absolute_difference_in_changes_between_members_as_percent_of_their_mean_size": 7.3}}}]}